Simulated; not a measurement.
{"formula": "Ba3Sr4Au2", "space_group": "C2/m", "property": "Bader charges", "method": {"name": "r²SCAN, with Bader's analysis of the density", "program": "our DFT code", "known_error": "In our tests on over 100 crystals, our DFT code's and VASP's mean charges of an element differed by 0.01 e in the median, and by about 0.3 e at most, in perchlorates, where our DFT code's match a calculation with all the electrons."}, "notes": ["Sites are numbered by element in the order of the structure's list, and are given only where an element's atoms differ by 0.05 e or more.", "A Bader charge is not an oxidation state: in a salt it's usually smaller, and in an alloy it also counts how the atoms share the space.", "Our own script averages the atoms' charges, and gives any maximum of the density on a bond between two like atoms of a non-metal or metalloid to those atoms.", "The values leave out spin–orbit coupling.", "The remaining notes are on the crystal's structure and ground state.", "r²SCAN can give a metal moments that are too large, or that the real one lacks, and can choose the wrong order."], "caution": "Some of these results are doubtful; see the notes after them.", "values": {"mean_charges_e": null}, "structure": {"cell": {"a": 21.373, "b": 4.546, "c": 10.861, "beta": 117.44}, "sites": [["Ba", "2a", 0, 0, 0], ["Ba", "4i", 0.3594, 0, 0.176], ["Sr", "4i", 0.0727, 0, 0.4282], ["Sr", "4i", 0.2927, 0, 0.6941], ["Au", "4i", 0.3195, 0, 0.4295]], "relaxed_in": "r²SCAN", "starting_structure": "a calculated one from the Alexandria database"}, "ground_state": {"method": "r²SCAN", "program": "our DFT code", "energy_above_hull_meV_per_atom": 44, "magnetic_order": "ferromagnetic", "kind_of_order_is_decided_in_this_method": false}, "notes_on_the_results": {"notes": ["A run for this analysis departs from the ground state's: a moment differs by 0.80 μB. So one of the two isn't converged, or they are in different states. For that reason its figures, which follow, don't count as the crystal's values.", "Bader charges, in e, as each element's mean: Ba +0.40, Sr +0.71 and Au −2.01.", "Where an element's atoms differ, their charges by site are: Ba1 +0.05, Ba2 +0.57, Sr1 +0.50 and Sr2 +0.92.", "The atoms' regions have mean volumes, in Å³, of: Ba 62.2, Sr 42.9 and Au 55.0.", "The remaining notes are on the crystal's structure and ground state.", "The magnetic order is undecided, since no order with opposed spins was tried."]}, "run_times": {"this_property": ["Our DFT code, r²SCAN single point with Bader charges (9 atoms, 225 k-points, spin-polarised): 12 min on 16 vCPUs (AMD EPYC)."]}}